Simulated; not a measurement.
{"formula": "ZnC", "space_group": "P6_3/mmc", "property": "band gap", "method": {"name": "HSE06, without phonons or spin–orbit coupling", "program": "dft", "known_error": "In our tests HSE06 closed several narrow gaps, of up to 0.3 eV, and an optical one of 0.75 eV. A zero can also be false where the real crystal has a lower symmetry."}, "structure": {"cell": {"a": 2.474, "c": 19.844}, "sites": [["Zn", "4f", "1/3", "2/3", 0.567], ["C", "2b", 0, 0, 0.25], ["C", "2c", "1/3", "2/3", 0.25]], "relaxed_in": "r²SCAN+rVV10", "starting_structure": "a calculated one from the Alexandria database"}, "values": {"band_gap_eV": 0.0}, "ground_state": {"method": "r²SCAN+rVV10", "program": "dft", "energy_above_hull_meV_per_atom": 90, "band_gap_eV": 0.0, "magnetic_order": "none"}, "run_times": {"this_property": ["HSE06 single point with band energies (8 atoms, 242 k-points, bands at 3 k-points): 19 s on 16 vCPUs (AMD EPYC)."]}}